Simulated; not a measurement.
{"formula": "KTl3Pu2Se6", "space_group": "C2/m", "property": "magnetic ordering temperature, exchange couplings and magnons", "method": {"name": "r²SCAN+rVV10 fit to collinear orders' energies, with a classical Monte Carlo", "program": "The DFT code and UppASD 6.0.2", "known_error": "Our tests had too few crystals with such spins to give its error."}, "notes": ["These values belong to the calculated collinear order, which may well not be the real one, and another order would have others.", "The couplings are from the energies of collinear orders, with the relaxed crystal held. 13 runs were made, in cells of up to 24 atoms. The k-meshes have 30 to 60 points.", "The Curie–Weiss temperature is much rougher than an ordering temperature, and can have the wrong sign where couplings compete.", "With the same couplings, quantum spins S would have mean-field and Curie–Weiss temperatures (S + 1)/S times as large as these classical ones.", "The remaining notes are on the crystal's structure and ground state.", "A partly filled 5f shell has several states in r²SCAN, and a calculation can end in one that is up to 0.1 eV per atom above the lowest, with another gap and another ranking of the magnetic orders.", "r²SCAN puts the filled 5f levels of plutonium too high and the empty ones too low, so the real gap may be much wider than r²SCAN's.", "r²SCAN+rVV10 can choose the wrong magnetic order, or give one to a crystal that really has none."], "caution": "Some of these results are doubtful; see the notes after them.", "values": {"neel_temperature_K": null}, "structure": {"cell": {"a": 19.442, "b": 4.275, "c": 8.978, "beta": 104.54}, "sites": [["K", "2a", 0, 0, 0], ["Tl", "2c", 0, 0, 0.5], ["Tl", "4i", 0.3429, 0, 0.1704], ["Pu", "4i", 0.3284, 0, 0.6687], ["Se", "4i", 0.1769, 0, 0.1229], ["Se", "4i", 0.1758, 0, 0.5547], ["Se", "4i", 0.4716, 0, 0.7248]], "relaxed_in": "r²SCAN+rVV10", "starting_structure": "a calculated one from the Alexandria database"}, "ground_state": {"method": "r²SCAN+rVV10", "program": "dft", "energy_above_hull_meV_per_atom": 49, "magnetic_order": "antiferromagnetic"}, "notes_on_the_results": {"notes": ["Because of the f moments of Pu, none of the figures below is given as a value.", "They are fitted to E = −Σ J e·e over pairs of unit vectors, so a positive J favours parallel spins. There are 5 couplings, out to 8.0 Å, which take in those of longer bonds. Of the couplings, 2 are too small to tell from none, and taken as none. The fit has no separate term for one bond within that reach, at 7.41 Å, so its coupling is either missing or taken in by others. The model lacks a coupling between spins two steps apart along a row of neighbours, at 8.5 Å, which no order in a merely doubled cell can show. The fit misses the energies by 5.5 meV per spin, where those energies span 120 meV per spin. So large a misfit could hide weak couplings that matter, so the results are rough. The spins are Pu 4.0 μB, by the orders' net moments. Spin–orbit coupling is left out, and the functional describes the f moments of Pu badly, so what follows may be far from the truth.", "The chief couplings in meV, each with the first atom's number of such neighbours and how their spins lie: Pu–Pu −26.8 (2 at 4.27 Å, parallel), +52.6 (2 at 4.29 Å, parallel), −13.8 (1 at 7.99 Å, opposed).", "All of one atom's couplings add up to: Pu +65.4 meV. In such a sum each counts as positive where it favours this order. In the model, parallel spins lie 14 meV per spin above this order, with the structure held.", "Cooled in UppASD, the model ends in a spiral or canted state, 14 meV per spin below this order. That gain is 29.8% of the cooled state's energy. In that state the Pu–Pu pairs at 4.27 Å that are parallel in this order have a mean cosine of −0.50, and the Pu–Pu pairs at 4.29 Å that are parallel in this order have a mean cosine of +0.50.", "In a classical Monte Carlo (UppASD) the cooled state orders at 89 K, against 360 K in mean field. That state isn't the collinear order that was calculated. In one direction its order has next to no stiffness, since its layers or chains are hardly coupled or since couplings cancel, and a lone layer or chain of such spins never quite orders. So the Monte Carlo's figure is only an estimate: the temperature at which the order spreads across the finite sample that was simulated, or across one of its layers. Whether and where the real crystal orders would depend on its anisotropy and on quantum fluctuations, which are left out. The Curie–Weiss temperature is +146 K for these classical spins.", "The remaining notes are on the crystal's structure and ground state.", "The ground state's moments on plutonium are the spins alone, without the orbital moments that spin–orbit coupling brings. The real moments on plutonium, and their order, may be quite different, or they may vanish.", "The ground state's band edges weren't searched for again with spin–orbit coupling, so its gap with that may be too wide."]}, "run_times": {"this_property": ["r²SCAN+rVV10 single point, 13 runs (spin-polarised): from 56 s (12 atoms, 60 k-points) to 15 min (24 atoms, 36 k-points) on 16 vCPUs, summing to 62 min.", "UppASD, classical Heisenberg Monte Carlo temperature scan with the model's ground state (4 spins and 10 couplings per cell, supercells of some thousands of spins): 70 s on 16 vCPUs (AMD EPYC).", "Together these used 17 vCPU-hours."]}}